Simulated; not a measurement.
{"formula": "ScPdZn", "space_group": "Cmcm", "property": "vacancy", "of": {"defect": "Pd vacancy", "charge": 0}, "method": {"name": "r²SCAN supercell, relaxed in a fixed cell", "program": "dft", "known_error": "In 25 pure metals the vacancy's energy was 0.3 eV from the measured one on average and up to 1.1 eV off; no alloy or metallic compound was checked, and of magnetic compounds only two oxides, whose O vacancies were 0.3 and 0.9 eV too high."}, "notes": ["It is in a supercell of 48 atoms that repeats every 10.0 Å.", "In the compound the chemical potential of Pd is at most its element's, and wherever it is lower, the vacancy costs less by as much."], "caution": "The crystal's structure or ground state is in some doubt; see the notes after the results.", "values": {"formation_energy_with_its_atom_put_in_its_element_eV": 2.42, "the_same_with_no_atom_moved_eV": 2.49, "element_as": "fcc Pd (space group Fm-3m, ferromagnetic in r²SCAN, unlike the real metal; the moments lower that metal by about 10 meV per Pd atom)", "change_of_net_moment_muB": 0.0}, "structure": {"cell": {"a": 4.286, "b": 9.104, "c": 5.243}, "sites": [["Sc", "4c", 0, 0.2929, 0.25], ["Pd", "4c", 0, 0.5961, 0.25], ["Zn", "4a", 0, 0, 0]], "relaxed_in": "r²SCAN", "starting_structure": "a calculated one from the Materials Project"}, "ground_state": {"method": "r²SCAN", "program": "dft", "energy_above_hull_meV_per_atom": 0, "magnetic_order": "none"}, "notes_on_the_results": {"notes": ["Relaxing moves the nearest atoms: 4 Zn by 0.03 Å inwards; 5 Sc by between 0.13 Å inwards and 0.04 Å outwards; 2 Pd by under 0.01 Å.", "A learned potential (PET-OMat) gave DFT its first guess, and found no other low minimum by pushing the atoms around this vacancy.", "The remaining notes are on the crystal's structure and ground state.", "Learned potentials relaxed some other structures of this formula and put them higher, and DFT didn't calculate them, so one may still be lower."]}, "run_times": {"this_property": ["The learned potential PET-OMat, relaxations of a supercell with a vacancy (47 atoms, 1 defect position): 22 s on 16 vCPUs (AMD EPYC).", "r²SCAN relaxation in a fixed cell, 2 runs (3×3×3 k-mesh, 4 steps): 41 s (48 atoms) and 44 s (47 atoms) on 16 vCPUs (Intel Xeon).", "r²SCAN single point, 5 runs: from 15 s (47 atoms, 3×3×3 k-mesh) to 2.5 min (47 atoms, 3×3×3 k-mesh, spin-polarised) on 16 vCPUs, summing to 6.6 min.", "r²SCAN single point (6 atoms, 216 k-points): 18 s on 4 vCPUs (Intel Xeon).", "Together these used 2.3 vCPU-hours.", "Its runs, timed or not, include those on the perfect crystal, but not any shared ones behind its element's energy."]}}